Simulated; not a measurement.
{"formula": "Sc4Ir2PdZn", "space_group": "R-3m", "property": "relaxed structure and formation energy", "method": {"name": "r²SCAN", "program": "dft", "known_error": "On alloys and other crystals with few anions or none in our tests, it missed measured formation enthalpies by 0.05 eV per atom and volumes by 1.5% on average. Its competing phases and elements may have used any of our builds. Put on one zero, their energies agreed within 0.13 meV per atom in nine of ten, but about one magnetic run in fifty ended in another state."}, "notes": ["A learned potential took the relaxation's first steps, and DFT finished it. No distortion of lower symmetry was looked for, except any that an order of spins or orbitals brings, so the crystal may be unstable against one.", "The values with spin–orbit coupling rest on a further run, with no atom moved. All the others leave it out.", "The hull is built from a list of measured and predicted phases of these elements, in the same method. Most of those were relaxed by a learned potential and then loosely by DFT, which in a few left the potential's cell as it was.", "In our tests the cohesive energies of 22 transition metals missed by 0.4 eV per atom on average, and a compound carries its elements' errors in proportion.", "The states at the Fermi level are averaged over about 0.1 eV.", "A label such as Sc1 counts that element's sites, in the structure's order.", "Our list of phases has no other structure of this formula, so none was compared."], "structure": {"cell": {"a": 4.6, "c": 22.577}, "sites": [["Sc", "6c", 0, 0, 0.1243], ["Sc", "6c", 0, 0, 0.3743], ["Ir", "6c", 0, 0, 0.2488], ["Pd", "3a", 0, 0, 0], ["Zn", "3b", 0, 0, 0.5]], "relaxed_in": "r²SCAN", "before_relaxation": {"source": "a calculated one from the Alexandria database", "space_group": "R-3m", "cell": {"a": 4.625, "c": 22.717}, "sites": [["Sc", "6c", 0, 0, 0.1243], ["Sc", "6c", 0, 0, 0.3744], ["Ir", "6c", 0, 0, 0.2489], ["Pd", "3a", 0, 0, 0], ["Zn", "3b", 0, 0, 0.5]]}}, "values": {"formation_energy_eV_per_atom": -0.911, "energy_above_hull_meV_per_atom": 4, "cohesive_energy_eV_per_atom": 5.4, "band_gap_eV": 0.0, "states_at_fermi_level_per_eV_per_atom": 0.56, "unenhanced_sommerfeld_coefficient_mJ_per_K2_per_mol_of_atoms": 1.33, "density_g_per_cm3": 8.86, "volume_Å3_per_atom": 17.24, "magnetic_order": "none", "formation_energy_with_spin_orbit_eV_per_atom": -0.904, "band_gap_with_spin_orbit_eV": 0.0, "states_at_fermi_level_with_spin_orbit_per_eV_per_atom": 0.54, "dimensions_of_bonding": 3, "is_polar": false, "nearest_neighbours_Å": {"Sc–Ir": 2.8, "Sc–Pd": 2.81, "Sc–Zn": 2.82}, "neighbours": {"Sc1": "4 Ir (3 at 2.80 and 1 at 2.81 Å), 1 Pd at 2.81 Å, 3 Zn at 2.82 Å and 6 Sc (3 at 3.25 and 3 at 3.27 Å)", "Sc2": "3 Pd at 2.81 Å, 4 Ir at 2.83 Å, 1 Zn at 2.84 Å and 6 Sc (3 at 3.24 and 3 at 3.25 Å)", "Ir": "8 Sc (3 at 2.80, 1 at 2.81 and 4 at 2.83 Å), 3 Zn at 3.24 Å and 3 Pd at 3.27 Å", "Pd": "8 Sc at 2.81 Å and 6 Ir at 3.27 Å", "Zn": "8 Sc (6 at 2.82 and 2 at 2.84 Å) and 6 Ir at 3.24 Å"}, "lowest_mixture_of_other_formulas": [{"formula": "Sc2IrPd", "space_group": "Fm-3m", "share_of_atoms": 0.5, "formation_energy_eV_per_atom": -1.041, "structure_is_from": "the Materials Project"}, {"formula": "Sc4Ir3Zn", "space_group": "R-3m", "share_of_atoms": 0.25, "formation_energy_eV_per_atom": -0.968, "structure_is_by_analogy": true}, {"formula": "Sc4IrZn3", "space_group": "P4/mmm", "share_of_atoms": 0.25, "formation_energy_eV_per_atom": -0.609, "structure_is_from": "Alexandria"}], "energy_above_that_mixture_meV_per_atom": 4}, "notes_on_the_results": {"notes": ["The formation energy is relative to hcp Sc (ferromagnetic in r²SCAN, unlike the real metal; the moments lower that metal by about 40 meV per Sc atom), fcc Ir, fcc Pd (ferromagnetic in r²SCAN, unlike the real metal; the moments lower that metal by about 10 meV per Pd atom) and hcp Zn.", "No lower state came from starting with parallel or opposed spins."]}, "run_times": {"relaxation_and_ground_state": ["The learned potential PET-MAD, first guess at the structure, which DFT may not use (8 atoms): 11 s on 4 vCPUs (AMD EPYC).", "r²SCAN single point, 9 runs: from 9 s (8 atoms, 64 k-points, spin-polarised) to 32 s (16 atoms, 128 k-points, spin-polarised, light settings) on 4 vCPUs (AMD EPYC), summing to 2.7 min.", "r²SCAN single point, 2 runs (16 atoms, 128 k-points, spin-polarised, light settings): 14 to 17 s each on 16 vCPUs (AMD EPYC).", "r²SCAN relaxation (8 atoms, 256 k-points, 4 steps): 16 s on 4 vCPUs (AMD EPYC).", "r²SCAN single point with band energies (8 atoms, 392 k-points, bands at 154 k-points): 24 s on 4 vCPUs (AMD EPYC).", "r²SCAN single point with density of states (8 atoms, 196 k-points, 1,568-point k-mesh for the density of states): 18 s on 4 vCPUs (AMD EPYC).", "r²SCAN+SOC single point with density of states (8 atoms, 196 k-points, 1,568-point k-mesh for the density of states): 22 s on 16 vCPUs (AMD EPYC).", "Together these used 29 vCPU-minutes."]}}